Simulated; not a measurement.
{"film": "amorphous Ga₂O₃", "defect": "one added O", "series": "Added O atoms in amorphous Ga₂O₃, from site to site", "method": "Plane-wave PAW DFT in our DFT code, at the one k-point (¼, ¼, ¼) and at the film's own fixed lattice. r²SCAN found the structures, with the middle of a smooth cutoff at 330 eV in the searches and then at 540 eV. HSE06, DD-PBE0 and HISS are single points at those structures, at 510 eV. DD-PBE0 has 1/ε∞ = 0.307 of exact exchange, by the film's calculated ε∞, and HISS is a double range-separated hybrid. An even number of electrons was relaxed without spin, and then tested for a lower magnetic state in r²SCAN, but in the hybrids only at a peroxide's saddles with a narrow gap. \"HSE06, relaxed\" is no single point, but has each structure converged again in HSE06. At each charge DFT relaxed starting structures about the site. Where a first round of those gave a form of the wanted sort, with an even number of electrons, a learned potential proposed more. The lowest form of that sort was taken, which needn't be the lowest in the cell. Where hops were searched, it then settled, step by step, into any lower minimum that it reaches with its charge kept, either over less than 0.2 eV or, if that minimum is no hop away, by a way no higher than its lowest hop. The film wasn't annealed about it. At −2 the added O is an oxide ion like the rest, and is taken to be the one that is left over when all O are matched to the perfect film's sites by the least movement. At 0 two O are bonded, as a peroxide. The first starts lay within about 3.5 Å of the chosen O, and were followed wherever they relaxed to. The charge −1, which has one hole within 4.2 Å of the added O, was searched from their forms. A single hole counts as trapped if two atoms have at least 0.45 of its spin in r²SCAN, by Hirshfeld's moments. r²SCAN tends to spread a hole, and to distort the film too little about it. It may find none where a hybrid would, and the hybrids' single points may bind one too weakly. That, or a missed form, would make the correlation energy U too low. So a hole was also relaxed in HSE06 directly, with the metals pushed back from one O near the defect, and the spin set there. It began from r²SCAN's lowest minimum, or from the form with no hole, and r²SCAN's starts may include its result. In \"HSE06, relaxed\", levels and comparisons between sites take the lower of the two forms, unless that hole went over 4.2 Å away. Where it's over 0.1 eV the lower, those comparisons leave out the other methods' values that involve this charge, as a film's means always do. They leave out those values in every method where HSE06's hole didn't stay at the defect, and r²SCAN's lies over 0.2 eV above one that spread or went elsewhere. A formation energy has the Fermi level at the same method's conduction edge, counts O from ½O₂ at rest, and has Kumagai and Oba's correction for a charge's images. A level (q/q′) is the Fermi level at which those charges' lowest forms tie. Unless they say otherwise, levels are counted from the same method's conduction edge in the perfect cell, with its atoms at rest, so a positive one is in the band. The valence edge is that cell's highest filled level, and a level under it means that the holes would rather be in the band. Two charges' forms may lie at different places, and what is calculated from both then includes the energy of that move. The edges are from a 2×2×2 mesh through Γ. Electrons that spread over more than a quarter of the atoms are the band's, and give no value. Atoms' charges and spins, lengths and harmonic wavenumbers are r²SCAN's, the last with all but the defect's own atoms held. A free energy adds the ideal gases, those atoms' modes and an O₂'s spin states, less the chosen O's three modes for each O of the film that those atoms include or replace, and no other change in the film's vibrations or edges. To see whether the glass itself had relaxed, each of r²SCAN's forms was undone and relaxed, which can miss a gain. A form one hop away wasn't, and may include one. It's the end of a hop that was recorded, and others may end lower. In, Ga and Zn count as bonded to O, F or N within 2.65, 2.35 and 2.5 Å, and to Cl within 0.35 more. Two anions are bonded within 2.1 Å, or 2.3 with Cl. A metal's count of O leaves out an added O₂. Its bond to O is broken or made if it passes that length by 0.15 Å on both sides. Coordinates are in Å from the middle of the defect's anions, or from the O that has most of a lone hole, as are a form's distances to the chosen site and to other forms. The film's change leaves out any atom that is added or taken out, with its bonds.", "film's_making": "The film is modelled by 8 cubic, periodic and stoichiometric cells of 180 atoms, with no surface and no hydrogen of their own. A learned potential cooled each from a melt, at 10 K/ps from 1,900 to 700 K, at no pressure. r²SCAN relaxed the cells to zero pressure, though a cube keeps a shear stress of about 1 GPa, and aged them: it put a vacancy (neutral, and +2) or a proton at each O, or a hydride beside each metal atom, relaxed, undid that and relaxed again, and kept any form that was over 0.04 eV lower with no O–O or metal–metal bond. A wider search can still find lower ones. A sputtered or ALD film isn't made so, and its structure may differ.", "known_errors": "At 30 sites of ten such defects in three compositions, r²SCAN's search was repeated with up to twice the starts and other random shakes. Of their 55 forms, 51 kept their energy within 0.05 eV. The other four differed by 0.3 to 0.5 eV (20 to 35% of r²SCAN's mean gap), two each way, so a search can miss a lower form. In cells four times as large, relaxed again in r²SCAN at the lower cutoff and with no new search, 55 formation energies moved by 0.13 eV, and 39 levels by 0.12 (root mean squares; both about 9% of that gap). Those of charged added O, of two holes and of two trapped electrons moved by up to 0.5. At the same structures, 16 r²SCAN levels differed in VASP by 0.04 eV, and 47 formation energies by 0.08 (root mean squares; 3 and 6% of that gap). From each method's conduction edge, 27 two-electron levels of added O, and of N, F or Cl in an O's place, lay on average 0.60 eV higher in r²SCAN than in the RPA with G₀W₀'s edge, and 0.42 higher in HSE06 (20 and 14% of G₀W₀'s gap). DD-PBE0's and HISS's differed from the RPA's by 2 and 4% of it (root mean squares).", "lab_check": "No energy or level of this defect in an amorphous film was compared with a measurement, so those and their trends with composition are unchecked. We found no sound measured energy of a peroxide of In, Ga or Zn. In crystals, the enthalpies of making Li₂O₂, SrO₂ and BaO₂ from their metals' oxides and O₂ were compared with measured ones, at 298 K and with r²SCAN's harmonic modes. HSE06's were too high by 0.29 eV for each added O (a root mean square; 49% of their size), which misses our bar of 0.2 eV, DD-PBE0's by 49%, HISS's by 41% and r²SCAN's by 27%. HSE06's changes between metals were off by 17% of the measured changes, within our bar of 50%. HSE06's gap of amorphous InGaZnO₄ is 21% under measured ones, and DD-PBE0's and HISS's are 8 to 9% over.", "cell": {"atoms": "Ga72 O108", "side_Å": 12.8, "film's_density_g/cm³": 5.26}, "site": "cell 7, site 166, an O that was chosen at random, apart from its cell's others", "cell's_gap_eV": {"r²SCAN": 2.29, "HSE06": 3.44, "DD-PBE0": 4.74, "HISS": 4.49, "HSE06, relaxed": 3.46}, "calculated_static_permittivity_in_the_correction": 11.1, "charges": [{"charge": "0", "starting_structures": "57", "it_is": "a peroxide ion", "bonds": ["O–O at 1.472 Å"], "its_anions": [{"atom": "O", "its_metals_(and_how_many_O_each_has)": "Ga at 1.93 Å (4 O), Ga at 1.96 Å (4 O)", "Bader_charge_e": -0.75}, {"atom": "O", "its_metals_(and_how_many_O_each_has)": "Ga at 2.03 Å (6 O), Ga at 2.12 Å (6 O)", "Bader_charge_e": -0.68}], "from_the_chosen_site_Å": 2.59, "film's_change": {"furthest_move": "Ga by 0.32 Å", "bonds_broken": "1 Ga–O"}, "atoms_within_3.5_Å_xyz": "O -0.54 0.48 0.13; O 0.54 -0.48 -0.13; Ga -2.17 -0.55 -0.04; Ga 0.02 1.42 1.76; Ga 2.48 0.34 0.10; Ga 1.02 -1.43 -1.86; O 1.48 2.03 -0.57; O 1.77 0.96 1.78; Ga 0.20 1.91 -1.89; O 0.08 -2.01 2.02; O 0.09 0.28 -2.91; O -2.46 0.27 -1.71; O 2.57 -0.39 -1.67; O -2.00 -2.36 0.06; O 1.34 -2.84 -0.41; O -0.74 0.43 3.07; Ga 1.75 -2.40 1.38; O -0.63 -2.25 -2.35", "its_own_atoms'_wavenumbers_cm⁻¹": [895, 601, 435, 338, 323, 257], "formation_energy_eV": {"r²SCAN": 1.16, "HSE06": 1.31, "DD-PBE0": 1.27, "HISS": 1.17, "HSE06, relaxed": 1.3}, "to_add_for_a_free_energy_eV": {"against": "0.2 bar of O₂"}}, {"charge": "−1", "starting_structures": "9, of which 7 trapped their charge on other atoms", "its_anions": [{"atom": "O", "its_metals_(and_how_many_O_each_has)": "Ga at 1.80 Å (4 O), Ga at 1.86 Å (5 O), Ga at 2.11 Å (5 O)", "Bader_charge_e": -1.31, "spin": 0.05}], "atoms_with_at_least_0.1_of_the_hole's_spin": [{"atom": "O", "its_metals_(and_how_many_O_each_has)": "Ga at 1.98 Å (5 O), Ga at 2.08 Å (5 O), Ga at 2.10 Å (5 O)", "Bader_charge_e": -0.94, "spin": 0.6, "is_the_defect's_own_atom": false}, {"atom": "O", "its_metals_(and_how_many_O_each_has)": "Ga at 1.97 Å (5 O), Ga at 2.02 Å (5 O), Ga at 2.06 Å (5 O)", "Bader_charge_e": -1.19, "spin": 0.23, "from_the_first_Å": 2.29, "is_the_defect's_own_atom": false}], "from_the_chosen_site_Å": 3.33, "film's_change": {"furthest_move": "O by 1.19 Å", "move_over_0.5_Å": "2 O", "bonds_broken": "2 Ga–O", "bonds_made": "1 Ga–O"}, "atoms_within_3.5_Å_xyz": "O 0.00 0.00 0.00; Ga 1.47 0.47 0.92; Ga -0.52 -1.45 -1.04; Ga -1.91 0.47 0.74; O -2.16 -1.19 -0.09; O 1.40 -1.14 -1.80; O -1.76 1.84 -0.54; Ga -0.07 2.55 -0.70; O 1.21 2.32 0.69; O 1.20 -0.32 2.54; O -1.12 1.29 2.32; O -1.02 -0.76 -2.76; O 0.30 1.88 -2.43; O 3.17 -0.24 0.74; Ga 1.71 0.70 -2.77; O 1.58 -2.80 1.05; Ga -0.41 -0.13 3.45", "formation_energy_eV": {"r²SCAN": -0.08, "HSE06": 0.08, "DD-PBE0": -0.48, "HISS": -0.38, "HSE06, relaxed": 0.04}, "of_which_the_images'_correction_in_r²SCAN_eV": 0.11, "the_hole_as_it_relaxed_in_HSE06_directly,_with_that_method's_lengths_and_spins": {"its_anions": [{"atom": "O", "its_metals_(and_how_many_O_each_has)": "Ga at 1.79 Å (4 O), Ga at 1.85 Å (5 O), Ga at 2.10 Å (5 O)"}], "atoms_with_at_least_0.1_of_the_hole's_spin": [{"atom": "O", "its_metals_(and_how_many_O_each_has)": "Ga at 1.98 Å (5 O), Ga at 2.12 Å (5 O), Ga at 2.17 Å (5 O)", "spin": 0.7, "is_the_defect's_own_atom": false}, {"atom": "O", "its_metals_(and_how_many_O_each_has)": "Ga at 1.95 Å (5 O), Ga at 2.03 Å (5 O), Ga at 2.06 Å (5 O)", "spin": 0.2, "from_the_first_Å": 2.27, "is_the_defect's_own_atom": false}], "from_the_chosen_site_Å": 3.34, "from_the_other_charges'_forms_Å": {"0": 2.0, "−2": 0.2}, "film's_change": {"furthest_move": "O by 1.20 Å", "move_over_0.5_Å": "2 O", "bonds_broken": "2 Ga–O", "bonds_made": "1 Ga–O"}, "formation_energy_eV": {"HSE06, relaxed": 0.04}}}, {"charge": "−2", "starting_structures": "39", "it_is": "an oxide ion", "its_anions": [{"atom": "O", "its_metals_(and_how_many_O_each_has)": "Ga at 1.81 Å (4 O), Ga at 1.91 Å (5 O), Ga at 2.06 Å (5 O), Ga at 2.32 Å (5 O)", "Bader_charge_e": -1.33}], "from_the_chosen_site_Å": 3.39, "film's_change": {"furthest_move": "O by 1.14 Å", "move_over_0.5_Å": "3 O", "bonds_broken": "2 Ga–O", "bonds_made": "1 Ga–O"}, "atoms_within_3.5_Å_xyz": "O 0.00 0.00 0.00; Ga 1.52 0.30 0.93; Ga -0.34 -1.58 -1.01; Ga -1.89 0.30 0.76; Ga -0.05 2.23 -0.65; O -2.05 -1.37 -0.06; O -1.79 1.70 -0.50; O 1.50 -1.35 -1.62; O 1.29 2.16 0.72; O 1.19 -0.52 2.54; O -1.12 1.12 2.37; O 0.36 1.66 -2.40; O -0.96 -0.93 -2.73; Ga 1.72 0.36 -2.71; O 3.21 -0.41 0.80; O 3.07 0.82 -1.45", "its_own_atoms'_wavenumbers_cm⁻¹": [728, 501, 312], "formation_energy_eV": {"r²SCAN": -1.98, "HSE06": -2.23, "DD-PBE0": -3.34, "HISS": -3.16, "HSE06, relaxed": -2.28}, "of_which_the_images'_correction_in_r²SCAN_eV": 0.43, "to_add_for_a_free_energy_eV": {"against": "0.2 bar of O₂", "100 °C": 0.41}}], "between_the_charges'_forms_in_r²SCAN_Å": {"0 and −1": 2.0, "0 and −2": 2.1, "−1 and −2": 0.2}, "levels_from_the_conduction_edge_eV": {"(0/−2)": {"r²SCAN": -1.57, "HSE06": -1.77, "DD-PBE0": -2.3, "HISS": -2.16, "HSE06, relaxed": -1.79}, "(0/−1)": {"r²SCAN": -1.23, "HSE06": -1.23, "DD-PBE0": -1.74, "HISS": -1.55, "HSE06, relaxed": -1.25}, "(−1/−2)": {"r²SCAN": -1.91, "HSE06": -2.31, "DD-PBE0": -2.86, "HISS": -2.78, "HSE06, relaxed": -2.32}}, "those_levels_over_the_valence_edge_eV": {"(0/−2)": {"r²SCAN": 0.72, "HSE06": 1.67, "DD-PBE0": 2.43, "HISS": 2.33, "HSE06, relaxed": 1.67}, "(0/−1)": {"r²SCAN": 1.06, "HSE06": 2.21, "DD-PBE0": 2.99, "HISS": 2.94, "HSE06, relaxed": 2.2}, "(−1/−2)": {"r²SCAN": 0.38, "HSE06": 1.13, "DD-PBE0": 1.87, "HISS": 1.71, "HSE06, relaxed": 1.13}}, "correlation_energy_U,_the_second_electron's_level_less_the_first's_eV": {"r²SCAN": -0.68, "HSE06": -1.08, "DD-PBE0": -1.12, "HISS": -1.23, "HSE06, relaxed": -1.07}, "stablest_of_these_charges_at_the_conduction_edge,_before_any_hop": {"r²SCAN": "−2", "HSE06": "−2", "DD-PBE0": "−2", "HISS": "−2", "HSE06, relaxed": "−2"}, "those_methods_agree_on_it": true, "repeats": [{"method": "r²SCAN in VASP 6.6.1, with its usual PAW potentials (In_d, Ga_d, Zn and O), at 600 eV and at the same k-point and structures. Where a filled level lies within 0.5 eV of the conduction edge, the lower of a singlet and a triplet is taken. A charged cell's PBEsol start warns of BRMIX, as it begins from neutral atoms. The gases, the alignment, the gap and the edge are VASP's own, the last two from a run at Γ alone.", "cell's_gap_eV": 2.25, "formation_energy_by_charge_eV": {"0": 1.15, "−2": -2.03}, "level_(0/−2)_from_the_conduction_edge_eV": -1.59}], "notes": ["At charge −1, r²SCAN's search also reached a form that is 0.35 eV lower, but isn't counted, as it traps its charge on other atoms."], "note_on_the_runs": "A run of rough relaxations has up to four, with the time of all and the steps of the longest.", "run_times": ["rough r²SCAN relaxations of a search, in our DFT code, 39 runs (180 to 181 atoms): 99 to 2,509 s each on 4 vCPUs (AMD EPYC, Intel Xeon).", "relaxations with a learned potential, and not DFT, 2 runs (181 atoms): 5 s each on one shared H100.", "r²SCAN relaxation and single point, in our DFT code, 3 runs (181 atoms): 331 to 679 s each on 8 vCPUs (Intel Xeon).", "single points in HSE06, DD-PBE0, HISS, with the search for lower states, in our DFT code, 3 runs (181 atoms): 38 to 116 s each on one H100.", "HSE06 relaxation and single point, in our DFT code, 4 runs (181 atoms): 24 to 76 s each on one H100.", "r²SCAN force constants by finite differences, in our DFT code, 3 runs (180 to 181 atoms): 287 to 1,148 s each on 8 vCPUs (AMD EPYC, Intel Xeon).", "the molecule O₂ in each method, in our DFT code (2 atoms): 46 s on one H200.", "rough r²SCAN relaxations of a search, in our DFT code (180 atoms): 12 s on one H200.", "r²SCAN relaxation and single point, in our DFT code (180 atoms): 14 s on one H200.", "single points in HSE06, DD-PBE0, HISS, with the search for lower states, in our DFT code (180 atoms): 50 s on one H200.", "HSE06 relaxation and single point, in our DFT code (180 atoms): 19 s on one H200.", "single points in r²SCAN, HSE06, DD-PBE0, HISS, with the search for lower states, in our DFT code (180 atoms): 116 s on one H200.", "single points in HSE06, with the search for lower states, in our DFT code (180 atoms): 36 s on one H200."]}